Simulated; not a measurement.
{"formula": "CsReH2Cl8", "space_group": "P-1", "property": "band gap", "method": {"name": "HSE06, without phonons or spin–orbit coupling", "program": "dft", "known_error": "In our one test on a magnet of a 4d or 5d metal HSE06's gap was about 2 eV wider than the measured one, and in 44 magnetic insulators of 3d metals it missed by 0.7 eV on average."}, "notes": ["Whether the gap is direct is judged in the zone of the magnetic cell, which is twice as large as the crystal's primitive cell and folds its bands.", "Spin–orbit coupling, which is left out, may change this gap.", "The remaining notes are on the crystal's structure and ground state.", "The magnetic orders were compared without spin–orbit coupling, which is strong on Re, and can change which is lowest.", "r²SCAN+rVV10 can choose the wrong magnetic order, or give one to a crystal that really has none."], "caution": "The crystal's structure or ground state is in some doubt; see the notes after the results.", "values": {"band_gap_eV": 1.27, "gap_type": "indirect, but nearly direct", "least_direct_gap_eV": 1.28, "band_gap_with_spin_orbit_eV": null}, "structure": {"cell": {"a": 6.333, "b": 6.121, "c": 8.782, "alpha": 91.26, "beta": 60.44, "gamma": 81.6}, "sites": [["Cs", "1a", 0, 0, 0], ["Re", "1b", 0, 0, 0.5], ["H", "2i", 0.5359, 0.6173, 0.2811], ["Cl", "2i", 0.0044, 0.3053, 0.6543], ["Cl", "2i", 0.3025, 0.1046, 0.2431], ["Cl", "2i", 0.304, 0.7867, 0.5431], ["Cl", "2i", 0.3346, 0.4475, 0.8882]], "relaxed_in": "r²SCAN+rVV10", "starting_structure": "a calculated one from the Alexandria database"}, "ground_state": {"method": "r²SCAN+rVV10", "program": "dft", "energy_above_hull_meV_per_atom": 7, "band_gap_eV": 0.28, "band_gap_with_spin_orbit_eV": 0.29, "magnetic_order": "antiferromagnetic"}, "notes_on_the_results": {"notes": ["HSE06 with spin–orbit coupling isn't set up here for magnets. The change that the coupling makes in r²SCAN+rVV10 would leave a gap of 1.28 eV, but what it does to this partly filled shell there needn't hold in HSE06.", "The remaining notes are on the crystal's structure and ground state.", "The crystal's relaxation moved far from the starting structure.", "The crystal's strongest bonds, judged by their lengths, formed layers before its relaxation, and now form a three-dimensional network."]}, "run_times": {"this_property": ["HSE06 single point with band energies (24 atoms, 18 k-points, bands at 9 k-points, spin-polarised): 63 s on 32 vCPUs (Intel Xeon)."]}}